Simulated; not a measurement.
{"formula": "CoAlAm3S7", "space_group": "P6_3", "property": "magnetic ground state among collinear orders", "method": {"name": "r²SCAN", "program": "dft", "known_error": "On compounds of Ce, Yb and the actinides in our tests, it told rightly whether a magnet has a net moment or is an antiferromagnet in 29 of 41, and gave moments to 30 of 43 that have no magnetic order."}, "notes": ["The moments are spins alone, and a site's is that within a sphere whose radius is about 0.4 of its atom's shortest bond.", "A label such as S1 counts that element's sites, in the structure's order.", "The values with spin–orbit coupling rest on a further run, with no atom moved and the spins started along c. All the others leave it out.", "The polarisation is averaged over about 0.1 eV.", "Nearly all the compounds of Am from which the hull is built are copies of like elements' compounds, so a missing competing phase is likelier than usual.", "A partly filled 5f shell has several states in r²SCAN, and a calculation can end in one that is up to 0.1 eV per atom above the lowest, with another gap and another ranking of the magnetic orders. In our tests against measurement, r²SCAN bound trivalent americium too weakly, by about 0.8 eV for each Am atom, and tetravalent by 0.4. So it can make americium divalent where it really isn't.", "The moments on americium are the spins alone, without the orbital moment. In trivalent americium, the usual kind, the orbital moment cancels the spin, so americium may really have no moment.", "Without a U, r²SCAN can turn an insulating sulfide or selenide with moments into a metal, as r²SCAN did GaV₄S₈ in our tests, though most such metals had no gap in HSE06 either.", "r²SCAN can give a metal moments that are too large, or that the real one lacks, and can choose the wrong order."], "caution": "Some of these results are doubtful; see the notes after them.", "values": {"magnetic_order": "ferromagnetic", "kind_of_order_is_decided_in_this_method": true, "net_moment_μB_per_formula_unit": 19.0, "magnetisation_T": 0.86, "site_moments_μB": {"Co": 0.49, "Am": 6.0, "S1": -0.07, "S2": -0.11, "S3": -0.06}, "spin_polarisation_at_fermi_level_percent": 100, "whole_band_gap_of_the_insulating_spin_eV": 1.73, "with_spin_orbit": {"sizes_of_spin_moments_μB": {"Co": 0.57, "Am": 5.79}, "net_spin_moment_μB_per_formula_unit": 18.53}, "without_it_on_the_same_k_points": {"sizes_of_spin_moments_μB": {"Co": 0.49, "Am": 6.0}, "net_spin_moment_μB_per_formula_unit": 19.0}, "list_of_orders": [{"order": "parallel spins", "energy_meV_per_magnetic_atom": 0}, {"order": "spins opposed in none of the Co–Co pairs at 3.11 Å, none of the Am–Co pairs at 3.37 Å, 2/3 of the Am–Am pairs at 4.27 Å, none at 4.48 Å, none of the Am–Co pairs at 5.19 Å, 2/3 of the Am–Am pairs at 5.54 Å and none at 5.60 Å", "energy_meV_per_magnetic_atom": 18.9}, {"order": "spins opposed in half of the Co–Co pairs at 3.11 Å, none of the Am–Co pairs at 3.37 Å, none of the Am–Am pairs at 4.27 Å, half at 4.48 Å, half of the Am–Co pairs at 5.19 Å, half of the Am–Am pairs at 5.54 Å and none at 5.60 Å (0.3 μB on Co)", "energy_meV_per_magnetic_atom": 19.9}]}, "structure": {"cell": {"a": 9.771, "c": 6.213}, "sites": [["Co", "2a", 0, 0, 0], ["Al", "2b", "1/3", "2/3", 0.0806], ["Am", "6c", 0.1498, 0.379, 0.6534], ["S", "2b", "1/3", "2/3", 0.4386], ["S", "6c", 0.0878, 0.2081, 0.2581], ["S", "6c", 0.0928, 0.5725, 0.9375]], "relaxed_in": "r²SCAN", "starting_structure": "a guess, made by putting other elements into another crystal's structure, with its cell estimated from like compounds, by learned potentials and a fit to DFT's volumes"}, "ground_state": {"method": "r²SCAN", "program": "dft", "energy_above_hull_meV_per_atom": 28}, "notes_on_the_results": {"notes": ["By their coarse meshes of k-points, the list's energies can be several meV off.", "The pairs that S bridges at over 140° are Am–S–Co at 5.19 Å (163°); and Am–S–Am at 5.54 Å (146°) and 5.60 Å (153°).", "This is the lowest state found from 16 collinear starts. The list's distances and energies, per Co or Am atom, are from rougher runs with fewer k-points, on the structure relaxed from parallel spins. With the two compared states relaxed and with the full k-points, the best other state (spins opposed in half of the Co–Co pairs at 3.11 Å, none of Am–Co at 3.37 Å, none of Am–Am at 4.27 Å, half at 4.48 Å, half of Am–Co at 5.19 Å, half of Am–Am at 5.54 Å and none at 5.60 Å) lies 18.1 meV per Co or Am atom higher. The list leaves out further states, from +34 up.", "The Co ions lie on a symmetry axis and, by a rough count from the net moment, may have their d level partly filled, and no run started from a Jahn–Teller distortion that alternates from ion to ion. So r²SCAN could have missed a gap that needs such a distortion, or an order of the orbitals or charges.", "It is a half-metal, with its gap in the minority spin. r²SCAN puts the filled 5f levels of americium too high and the empty ones too low, which can close a gap, and then makes its magnetic order and spin polarisation unreliable.", "Spin–orbit coupling takes the ground state's density of states at the Fermi level from 0.62 to 0.87 per eV per atom. So large a change may come from a sharp peak, and is then unreliable."]}}